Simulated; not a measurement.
{"film": "amorphous In–Zn oxide (In:Zn = 2:1)", "defect": "an oxygen vacancy", "series": "Oxygen vacancies in amorphous In–Zn oxide (In:Zn = 2:1), from site to site", "method": "Plane-wave PAW DFT in our DFT code, at the one k-point (¼, ¼, ¼) and at the film's own fixed lattice. r²SCAN found the structures, with the middle of a smooth cutoff at 330 eV in the searches and then at 540 eV. HSE06, DD-PBE0 and HISS are single points at those structures, at 510 eV. DD-PBE0 has 1/ε∞ = 0.246 of exact exchange, by the film's calculated ε∞, and HISS is a double range-separated hybrid. An even number of electrons was relaxed without spin, and then tested for a lower magnetic state in r²SCAN, but in the hybrids only at saddles with a narrow gap. \"HSE06, relaxed\" is no single point, but has each structure converged again in HSE06. At each charge DFT relaxed starting structures about the site, and for a full shell that stayed there a learned potential proposed more. The lowest form at the site was taken, which needn't be the lowest in the cell. Where hops were searched, it then settled, step by step, into any lower minimum that it reaches with its electrons kept, either over less than 0.2 eV or, if that minimum is no hop away, by a way no higher than its lowest hop. Values are for the settled form unless they say otherwise. A vacancy lies at that O site of the perfect film which is left over when all O are matched to those by the least movement, so it can move while trapped electrons stay on some of the same metals. An ionised one often settles at another site, and its main level then includes that move. Annealing, which wasn't done, would let an ionised one find lower sites and the glass close up further about it, and so raise its levels. A formation energy has the Fermi level at the conduction edge, counts O from ½O₂ and H from ½H₂ at rest, and has Kumagai and Oba's correction for a charge's images. A level (q/q′) is the Fermi level at which those charges tie. Levels are counted from the same method's conduction edge in the perfect cell, with its atoms at rest, so a negative one is in the gap and a positive one in the band. That edge is at Γ, from a 2×2×2 mesh. Electrons that spread over more than a quarter of the atoms are the band's, and give no value. Atoms' shares and charges, lengths and harmonic wavenumbers are r²SCAN's. A free energy adds the ideal gas and three modes for each atom that comes or goes, and no other change in the film's vibrations or edges. To see whether the glass itself had relaxed, each full shell's form was undone, with any missing O put back in the best of up to 25 holes. A form one hop away wasn't, and may include such a gain. It's the end of one of the lowest few hops, and others may end lower. In, Ga and Zn count as bonded to O within 2.65, 2.35 and 2.5 Å, and to H within 2.45, 2.2 and 2.25. A bond to O is broken or made if it passes that by 0.15 Å on both sides. Coordinates are in Å from the O, the vacant site, the H or the middle of two H.", "film's_making": "The film is modelled by 8 cubic, periodic and stoichiometric cells of 168 atoms, with no surface and no hydrogen of their own. A learned potential cooled each from a melt, at 30 K/ps from 1,900 to 700 K, at no pressure. Most compositions were cooled more slowly, but those like this one then tend to crystallise. r²SCAN relaxed the cells to zero pressure, though a cube keeps a shear stress of about 1 GPa, and aged them: it put a vacancy (neutral, and +2) or a proton at each O, or a hydride beside each metal atom, relaxed, undid that and relaxed again, and kept any form that was over 0.04 eV lower with no O–O or metal–metal bond. A wider search can still find lower ones. A sputtered or ALD film isn't made so, and its structure may differ.", "known_errors": "At 34 sites r²SCAN's search was repeated with twice the effort and another seed. Of their 60 forms, 49 kept their energy within 0.05 eV. Seven came out lower, by up to 0.4 eV (about 30% of r²SCAN's gap), and four higher, by up to 0.75. Forms in five compositions were relaxed again in cells eight times as large, in r²SCAN at the lower cutoff and with no new search. Some bare vacancies then gave their electrons to the band, and fell by 0.4 to 1.5 eV (30% of r²SCAN's gap or more), so the small cell can hold forms that a film wouldn't. They were all three neutral ones whose filled level lay within 0.3 eV of the conduction edge, three of 13 from there to 0.7, and seven of nine at +1 within 0.6, but none of 13 deeper forms. With electrons kept at the defect, 39 levels moved by 0.05 eV (root mean square; 4% of that gap), and 81 formation energies by 0.06, but 20 others, in which more than five atoms move over 0.5 Å, by 0.18 (15%). At the same structures, 16 r²SCAN levels differed in VASP by 0.04 eV, and 40 formation energies by 0.07 (root mean squares; 3 and 5% of the gap). From each method's conduction edge, 29 levels lay on average 0.57 eV higher in r²SCAN than in the RPA with G₀W₀'s edge, and 0.40 higher in HSE06 (19 and 14% of G₀W₀'s gap). DD-PBE0's and HISS's differed from the RPA's by 2 and 5% of it (root mean squares), though their gaps are 17% wider. Where the ionised vacancy barely stays at its site, how far it settles depends on the search. ", "lab_check": "We found no measured thermodynamic level or formation energy of this defect in an amorphous film, so those and their trends with composition are unchecked. In crystalline ZnO, each method makes the vacancy deep, with no stable +1 charge, as is observed. Its filled level's depth there was 32% (1.0 eV) less than its absorption peak's energy in HSE06, which misses our bar of 0.8 eV, and 9 to 11% less in DD-PBE0 and HISS. With no bar set, 53 neutral vacancies' filled levels in amorphous InGaZnO₄ were compared with the mean optical depths of states in two sorts of transistor, which were put down to vacancies only by comparison with DFT. On average HSE06's were 17 and 31% too shallow, DD-PBE0's 36 and 13% too deep, and HISS's within 15%. HSE06's gap of amorphous InGaZnO₄ is 21% under measured ones, and DD-PBE0's and HISS's are 8 to 9% over.", "cell": {"atoms": "In48 Zn24 O96", "side_Å": 13.01, "film's_density_g/cm³": 6.48}, "site": "cell 6, site 158 (In3), an O that was chosen at random, apart from its cell's others", "that_O_in_the_perfect_film": {"its_metals_(and_how_many_O_each_has)": "In at 2.09 Å (6 O), In at 2.09 Å (5 O), In at 2.12 Å (5 O)", "Bader_charge_e": -1.28, "electron's_potential_energy_over_the_mean_at_O_eV": 0.17, "atoms_within_3.5_Å_xyz": "O 0.00 0.00 0.00; In 0.43 0.24 2.03; In 1.85 0.35 -0.91; In -1.72 -1.15 -0.46; O -1.46 -1.00 2.23; O -1.00 1.98 1.80; O 2.72 0.04 1.03; O -0.51 -2.41 -1.66; Zn 1.14 -2.82 -0.66; O 1.06 0.63 -2.88; Zn -0.37 -0.73 -3.04; O -2.15 -0.09 -2.34; O 2.53 -1.56 -1.45; O 0.88 -2.98 1.23; In -2.84 0.83 1.87"}, "cell's_gap_eV": {"r²SCAN": 0.78, "HSE06": 1.84, "DD-PBE0": 2.48, "HISS": 2.74, "HSE06, relaxed": 1.9}, "calculated_static_permittivity_in_the_correction": 14.2, "charges": [{"charge": "+2", "starting_structures": "27, of which 3 went to another place or bonding", "film's_change": {"furthest_move": "O by 1.31 Å", "move_over_0.5_Å": "9 O, 3 Zn and 2 In", "bonds_broken": "6 In–O and 5 Zn–O", "bonds_made": "3 In–O and 4 Zn–O"}, "atoms_within_3.5_Å_xyz": "O -1.27 -0.59 1.21; In 0.50 0.47 2.00; O 2.02 -0.22 0.83; In -2.06 -1.31 -0.60; In 2.63 0.11 -1.09; O -0.87 2.11 1.87; O -0.65 -2.52 -1.58; O 1.24 0.65 -2.72; Zn -0.26 -0.67 -2.97; O -2.03 -0.01 -2.31; Zn 1.04 -3.00 -0.69; In -2.68 0.90 1.91; O 2.40 -1.91 -1.59; O 0.69 -3.17 1.23", "formation_energy_eV": {"r²SCAN": 1.56, "HSE06": 1.54, "DD-PBE0": 2.13, "HISS": 2.52, "HSE06, relaxed": 1.57}, "of_which_the_images'_correction_in_r²SCAN_eV": 0.38}, {"charge": "+1", "starting_structures": "4, of which 4 gave electrons to the conduction band", "no_form": "r²SCAN found none here, and the hybrids weren't tried."}, {"charge": "0", "starting_structures": "38, of which 9 gave electrons to the conduction band", "trapped_electrons": {"of_the_highest_filled_level": "In with 4 O has 17% (and gains 0.54 e), In with 4 O has 17% (and gains 0.54 e)", "closest_of_those_metals": "In–In at 2.78 Å, against 3.27 in the perfect film"}, "film's_change": {"furthest_move": "O by 0.91 Å", "move_over_0.5_Å": "3 O and 1 Zn", "bonds_broken": "1 In–O and 1 Zn–O", "bonds_made": "1 In–O and 2 Zn–O"}, "atoms_within_3.5_Å_xyz": "In 0.58 0.42 1.74; In 1.75 0.43 -0.79; O -1.36 -0.79 1.39; In -2.12 -1.27 -0.55; O -0.60 -2.34 -1.57; O -0.94 2.07 1.80; Zn 1.14 -2.74 -0.67; O 1.00 0.73 -2.81; Zn -0.35 -0.72 -2.98; O -2.12 -0.01 -2.28; O 2.45 -1.46 -1.53; O 3.14 -0.19 0.82; O 0.85 -3.00 1.20; In -2.71 0.85 1.92", "trapped_electrons'_Kohn–Sham_level_eV": {"r²SCAN": -0.35, "HSE06": -0.88, "DD-PBE0": -1.5, "HISS": -1.38, "HSE06, relaxed": -1.06}, "formation_energy_eV": {"r²SCAN": 2.97, "HSE06": 2.7, "DD-PBE0": 2.71, "HISS": 3.11, "HSE06, relaxed": 2.66}}], "level_(+2/0)_from_the_conduction_edge_eV": {"r²SCAN": 0.7, "HSE06": 0.58, "DD-PBE0": 0.29, "HISS": 0.29, "HSE06, relaxed": 0.55}, "stable_charge_at_the_conduction_edge,_before_any_hop": {"r²SCAN": "+2", "HSE06": "+2", "DD-PBE0": "+2", "HISS": "+2", "HSE06, relaxed": "+2"}, "those_methods_agree_on_it": true, "notes": ["At charge +2, it settled further once its search was pooled with another in this cell.", "At charge +2, the film doesn't go back once the defect is undone, but in r²SCAN stays 0.12 eV over where it began.", "At charge 0, r²SCAN's search found a way under 0.2 eV high on which it gives electrons to the conduction band."], "note_on_the_runs": "A run of rough relaxations has up to four, with the time of all and the steps of the longest.", "run_times": ["rough r²SCAN relaxations of a search, in our DFT code, 28 runs (167 to 168 atoms): 49 to 1,429 s each on 4 vCPUs (AMD EPYC, AMD EPYC 9755).", "relaxations with a learned potential, and not DFT, 2 runs (167 atoms): 8 s each on one shared H100.", "rough r²SCAN relaxations of a search, in our DFT code, 22 runs (167 to 168 atoms): 73 to 578 s each on 8 vCPUs (AMD EPYC).", "r²SCAN relaxation and single point, in our DFT code, 4 runs (167 to 168 atoms): 157 to 266 s each on 8 vCPUs (AMD EPYC, AMD EPYC 9755).", "single points in HSE06, DD-PBE0, HISS, with the search for lower states, in our DFT code (167 atoms): 42 s on one H100.", "HSE06 relaxation and single point, in our DFT code (167 atoms): 25 s on one H100.", "single points in HSE06, DD-PBE0, HISS, with the search for lower states, in our DFT code, 2 runs (167 to 168 atoms): 42 to 47 s each on one H200.", "HSE06 relaxation and single point, in our DFT code, 2 runs (167 to 168 atoms): 20 to 24 s each on one H200.", "the molecule O₂ in each method, in our DFT code (2 atoms): 246 s on 8 vCPUs (AMD EPYC).", "r²SCAN force constants by finite differences, in our DFT code (168 atoms): 307 s on 8 vCPUs (Intel Xeon).", "single points in r²SCAN, HSE06, DD-PBE0, HISS, with the search for lower states, in our DFT code (168 atoms): 130 s on one H200.", "single points in HSE06, with the search for lower states, in our DFT code (168 atoms): 42 s on one H100."]}